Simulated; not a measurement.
{"formula": "K2Sb2Te3Se", "space_group": "P1", "property": "electric field gradients and quadrupole couplings", "method": {"name": "r²SCAN+rVV10", "program": "dft", "known_error": "In our tests on 74 crystals, 83 quadrupole couplings of various elements lay typically 10% from the measured ones, and within 25% four times in five, though small ones can be far off."}, "notes": ["The gradients are for atoms at rest. Vzz is the tensor's principal value of largest size. A coupling is the size of eQVzz/h, for the isotope's tabulated quadrupole moment Q (Stone, IAEA, INDC(NDS)-0833, 2021). A site's number counts its element's sites in the structure's order.", "Spin–orbit coupling is left out, which can move the gradients at and beside Sb and Te. In our tests it moved some heavy elements' by next to nothing, and Bi's in Bi₂Se₃ by over half.", "The remaining notes are on the crystal's structure and ground state.", "Without spin–orbit coupling, a narrow gap in r²SCAN+rVV10 of a compound of Sb, Te, Hg or Tl can be too wide as well as too narrow."], "caution": "Some of these results are doubtful; see the notes after them.", "values": {"sites": {"K1": {"Vzz_1e21_V_per_m2": 1.1, "asymmetry": 0.37, "isotope": "39K", "quadrupole_coupling_size_MHz": 1.6, "highest_NQR_line_MHz": 0.819}, "K2": {"Vzz_1e21_V_per_m2": 1.83, "asymmetry": 0.28, "isotope": "39K", "quadrupole_coupling_size_MHz": 2.67, "highest_NQR_line_MHz": 1.35}, "Sb1": {"Vzz_1e21_V_per_m2": -15.9, "asymmetry": 0.68, "Vzz_axis": "at 46° to its shortest bond (to Se)", "isotope": "121Sb", "quadrupole_coupling_size_MHz": 209, "highest_NQR_line_MHz": 58.3}, "Sb2": {"Vzz_1e21_V_per_m2": -15.8, "asymmetry": 0.95, "Vzz_axis": "at 51° to its shortest bond (to Te)", "isotope": "121Sb", "quadrupole_coupling_size_MHz": 207, "highest_NQR_line_MHz": 55.2}, "Te1": {"Vzz_1e21_V_per_m2": 46.4, "asymmetry": 0.78}, "Te2": {"Vzz_1e21_V_per_m2": 45.9, "asymmetry": 0.95}, "Te3": {"Vzz_1e21_V_per_m2": -44.9, "asymmetry": 0.81}, "Se": {"Vzz_1e21_V_per_m2": 30.2, "asymmetry": 0.7}}}, "structure": {"cell": {"a": 6.662, "b": 6.865, "c": 7.618, "alpha": 111.6, "beta": 108.96, "gamma": 94.54}, "sites": [["K", "1a", 0, 0, 0], ["K", "1a", 0.3126, 0.7107, 0.5327], ["Sb", "1a", 0.5529, 0.4219, 0.9956], ["Sb", "1a", 0.7282, 0.2583, 0.4848], ["Te", "1a", 0.323, 0.2049, 0.5198], ["Te", "1a", 0.7833, 0.6578, 0.4645], ["Te", "1a", 0.9569, 0.4758, 0.9525], ["Se", "1a", 0.5167, 0.0634, 0.0286]], "relaxed_in": "r²SCAN+rVV10", "starting_structure": "a calculated one from the Open Quantum Materials Database"}, "ground_state": {"method": "r²SCAN+rVV10", "program": "dft", "energy_above_hull_meV_per_atom": 27, "magnetic_order": "none"}, "notes_on_the_results": {"notes": ["By Löwdin's projections, Sb1's p orbital along the axis of Vzz holds 1.00 electrons, and the two across it 0.85 each on average; Sb2's p orbital along the axis of Vzz holds 1.03 electrons, and the two across it 0.86 each on average. These counts move charge from anions to cations, so they compare only between sites with like neighbours, and to about 0.03 electron. In our tests an imbalance of under 0.2 electron followed the gradient poorly.", "Where the asymmetry is near 1, Vzz's sign and axis say little."]}, "run_times": {"this_property": ["r²SCAN+rVV10 single point with electric field gradients (8 atoms, 150 k-points): 12 s on 16 vCPUs (AMD EPYC).", "r²SCAN+rVV10 single point (8 atoms, 150 k-points): 39 s on 16 vCPUs (Intel Xeon).", "Together these used 14 vCPU-minutes."]}}